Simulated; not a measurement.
{"what": "Decomposition of CH3CH(CH3)NH2 in the gas", "formula": "C3H9N", "about": "The first step by which one uncharged molecule falls into two, in the gas, which competes with atomic layer deposition. Routes of several steps, chains of radicals, reactions between molecules and those on surfaces weren't searched, and any of them can be far faster. The molecule is a precursor, a co-reactant or a possible by-product of a cycle that deposits a conductor, and may never have been made. Formulas show which atoms are joined, and no multiple bonds.", "method": {"program": "The DFT code, in Gaussian basis sets, with all electrons and scalar relativity (X2C), but for the values that are marked as in plane waves.", "search": "The learned potential OrbMol-v2 searched each species' shapes, conformers and spins. It also ranked the breaking of every bond outside a ring, and the usual eliminations, in which an atom or group moves through a ring of up to six to another that then leaves. It sought the saddles of up to six with low products. DFT followed the loss of each ligand from a metal, and what the potential found likeliest of the rest. Retro-ene steps, those that break two bonds of a ring, and most within one alkyl group weren't searched.", "structures": "The lowest few forms of each low spin, and the saddles, were relaxed in PBE0-D3(BJ), which also gave the harmonic vibrations. That used x2c-TZVPPall on C and H, and the energies' basis on other atoms.", "energies": "Single points on those structures, each with a search for lower electronic states, in x2c-TZVPPall (quadruple zeta from K on) with added diffuse functions, and with no counterpoise correction. Open shells are unrestricted, and so is a singlet where that lowers it. Each species has the spin that is lowest in ωB97M-V, which is the main method, and a saddle has the molecule's. ωB97M(2) is a double hybrid, which can fail badly for a partly filled d shell.", "CCSD(T)": "On restricted Hartree–Fock orbitals, in x2c-TZVPPall, plus MP2's change on going to x2c-QZVPPall with added diffuse functions. Hf to Hg instead have cc-pwCVTZ-PP and cc-pwCVQZ-PP, with core potentials. The valence is correlated, with any shells just under it. It isn't extrapolated to a complete basis.", "plane_waves": "Four functionals that are used on metals' surfaces are shown for comparison, and enter no rate. They are PAW single points on the same structures and spins, with 10 Å or more between periodic images, and cutoffs centred on 510 or 570 eV. RPBE has no dispersion, and optB88-vdW is close kin to rev-vdW-DF2, so their agreement shows little.", "thermal_terms": "An ideal gas of rigid rotors with unscaled harmonic vibrations, in one conformer. The entropy of modes under about 100 cm⁻¹ is damped by Grimme's formula. All the methods share these terms, and the spin–orbit shift.", "charges_and_bond_orders": "Intrinsic charges come from the DFT code's own form of intrinsic atomic orbitals, and bond orders are Wiberg–Mayer indices in similar orbitals.", "rates": "A channel with a saddle has transition-state theory's rate, with no tunnelling. One without is a rough ceiling, as no path was calculated: the equilibrium constant, times the rate at which its products would rejoin at every collision of hard spheres 5 Å across. That ceiling and kT/h cap every channel. A barrier to rejoining, a change of spin or the need to line up can make the real rate lower by powers of ten. Each is then slowed to 100 Pa of N2 by Lindemann and Hinshelwood's formula, with strong collisions and harmonic states. They're forward rates alone, and an error of 10 kJ/mol changes one 8-fold at 300 °C. The shared entropies' error can be tenfold too, and isn't in the spread."}, "check_against_measurements": "On 36 measured main-group bond enthalpies (nearly all to H, halogens or alkyls, and none of them to Ga or In), ωB97M-V is off by a mean of 10 kJ/mol (3.1%), and passes the marks that were set beforehand. A check on 9 measured activation energies (of β-hydride elimination from alkyls of B, Al and Ga, and of the decay of SiH4, Si2H6 and GeH4) missed its marks, as only 5 gave a saddle in PBE0. With ωB97M-V added for such saddles, 9 of the same cases give one, and ωB97M-V is off by a mean of 10 kJ/mol (6.3%), and most on Si2H6, whose saddle lies under its products. Its changes between like molecules are 83% off, and too few are clear for a verdict. Against 5 measured rates of silanes' and aluminium alkyls' eliminations at high pressure, the rates were off by a mean factor of 18.1 in ωB97M-V, 19.8 in PBE0-D3(BJ) and 86.0 in r²SCAN-D4. As free-energy barriers, in ωB97M-V, 8 differences between them of over 0.2 eV (0.68 on average) were 29% off, and 100% had the right sign. So ωB97M-V missed our pass mark (tenfold, with differences under 50% off and 85% right in sign). No transition metal's rate was checked, nor the slowing at low pressure.", "searched": {"starts_of_the_molecule": 24, "channels_ranked_by_the_learned_potential": 7, "saddles_sought": 2, "saddles_that_it_found": 2}, "channels": [{"reaction": "CH3CH(CH3)NH2 → CH3CHNH2 + CH3", "how": "a covalent bond breaks", "products_less_the_molecule": {"enthalpy_at_298_K_kJ_per_mol": {"ωB97M-V": 344.8, "PBE0-D3(BJ)": 330.9, "r²SCAN-D4": 307.8, "ωB97M(2)": 351.8, "CCSD(T)": 346.1}, "agreement": "They agree on its sign, and span 44 kJ/mol, or 13% of ωB97M-V's.", "the_same_in_plane_waves": {"rev-vdW-DF2": 330.9, "r²SCAN+rVV10": 309.9, "optB88-vdW": 323.7, "RPBE": 295.1}, "PBE0-D3(BJ)_entropy_at_298_K_and_1_bar_J_per_mol_K": 180}, "ceiling_on_the_forward_rate_at_300_°C": {"log10_per_s_in_100_Pa_of_N2": {"ωB97M-V": -11.9, "PBE0-D3(BJ)": -10.6, "r²SCAN-D4": -8.6, "ωB97M(2)": -12.5, "CCSD(T)": -12.0}, "in_ωB97M-V": {"at_high_pressure": {"log10_per_s": -11.9, "Arrhenius_energy_kJ_per_mol": 345, "log10_of_the_prefactor_per_s": 19.6}, "log10_of_the_share_of_10_Pa_of_this_reactant_that_this_step_alone_would_split_at_equilibrium": -9.0}}}, {"reaction": "CH3CH(CH3)NH2 → CH3CHCH3 + NH2", "how": "a covalent bond breaks", "products_less_the_molecule": {"enthalpy_at_298_K_kJ_per_mol": {"ωB97M-V": 357.5, "PBE0-D3(BJ)": 343.2, "r²SCAN-D4": 320.7, "ωB97M(2)": 364.6, "CCSD(T)": 356.0}, "agreement": "They agree on its sign, and span 44 kJ/mol, or 12% of ωB97M-V's.", "the_same_in_plane_waves": {"rev-vdW-DF2": 352.0, "r²SCAN+rVV10": 323.4, "optB88-vdW": 342.0, "RPBE": 308.4}, "PBE0-D3(BJ)_entropy_at_298_K_and_1_bar_J_per_mol_K": 182}, "ceiling_on_the_forward_rate_at_300_°C": {"log10_per_s_in_100_Pa_of_N2": {"ωB97M-V": -13.1, "PBE0-D3(BJ)": -11.8, "r²SCAN-D4": -9.7, "ωB97M(2)": -13.7, "CCSD(T)": -12.9}, "in_ωB97M-V": {"at_high_pressure": {"log10_per_s": -13.1, "Arrhenius_energy_kJ_per_mol": 356, "log10_of_the_prefactor_per_s": 19.4}, "log10_of_the_share_of_10_Pa_of_this_reactant_that_this_step_alone_would_split_at_equilibrium": -9.5}}}, {"reaction": "CH3CH(CH3)NH2 → CH3CHCH2 + NH3", "how": "H moves from C to N through a ring of 4 atoms, and the bond between that N and C breaks", "products_less_the_molecule": {"enthalpy_at_298_K_kJ_per_mol": {"ωB97M-V": 62.7, "PBE0-D3(BJ)": 72.6, "r²SCAN-D4": 64.7, "ωB97M(2)": 64.8, "CCSD(T)": 60.0}, "agreement": "They agree on its sign, and span 13 kJ/mol, or 20% of ωB97M-V's.", "the_same_in_plane_waves": {"rev-vdW-DF2": 60.8, "r²SCAN+rVV10": 68.0, "optB88-vdW": 57.6, "RPBE": 33.7}, "PBE0-D3(BJ)_entropy_at_298_K_and_1_bar_J_per_mol_K": 157}, "saddle": {"notes": "It's the lowest of 16 tries with the learned potential, refined in PBE0-D3(BJ). Only the potential's own saddle, which lies close by, was followed downhill to both sides.", "over_the_molecule": {"enthalpy_at_298_K_kJ_per_mol": {"ωB97M-V": 284.6, "PBE0-D3(BJ)": 278.2, "r²SCAN-D4": 275.6, "ωB97M(2)": 288.9, "CCSD(T)": 289.0}, "agreement": "They agree on its sign, and span 13 kJ/mol, or 5% of ωB97M-V's.", "the_same_in_plane_waves": {"rev-vdW-DF2": 258.9, "r²SCAN+rVV10": 275.1, "optB88-vdW": 265.4, "RPBE": 261.1}, "PBE0-D3(BJ)_entropy_at_298_K_and_1_bar_J_per_mol_K": 7}, "in_PBE0-D3(BJ)": {"imaginary_wavenumber_cm⁻¹": 920, "breaking": [{"bond": "C–H", "length_Å": 1.78, "PBE0_order": 0.27}, {"bond": "C–N", "length_Å": 1.577, "PBE0_order": 0.81}], "forming": [{"bond": "N–H", "length_Å": 1.12, "PBE0_order": 0.59}], "atoms_Å": "C 0.000 0.000 0.000; H -0.635 -1.342 -0.982; H 0.090 0.040 1.084; H 0.790 0.575 -0.482; C -1.365 0.284 -0.505; H -1.503 1.175 -1.130; C -2.466 0.180 0.527; H -3.467 0.175 0.089; H -2.334 -0.728 1.122; H -2.398 1.031 1.205; N -1.537 -0.927 -1.500; H -1.306 -0.675 -2.457; H -2.426 -1.430 -1.482"}}, "forward_rate_at_300_°C": {"log10_per_s_in_100_Pa_of_N2": {"ωB97M-V": -12.5, "PBE0-D3(BJ)": -11.9, "r²SCAN-D4": -11.7, "ωB97M(2)": -12.9, "CCSD(T)": -12.9}, "in_ωB97M-V": {"at_high_pressure": {"log10_per_s": -12.5, "Arrhenius_energy_kJ_per_mol": 289, "log10_of_the_prefactor_per_s": 13.9}, "log10_of_the_share_of_10_Pa_of_this_reactant_that_this_step_alone_would_split_at_equilibrium": 0.0}}}], "these_channels_together": {"conditions": "10 Pa of the vapour in 100 Pa of N2. In ωB97M-V at 300 °C the fastest is CH3CH(CH3)NH2 → CH3CHNH2 + CH3, which has only a ceiling. It's for single molecules, with no oligomer counted.", "fastest_of_them_at_300_°C": "the same in every method", "log10_of_the_ceiling_on_the_forward_rate_per_s": {"100 °C": {"ωB97M-V": -26.6, "PBE0-D3(BJ)": -25.6, "r²SCAN-D4": -23.6, "ωB97M(2)": -27.2, "CCSD(T)": -27.2}, "200 °C": {"ωB97M-V": -17.9, "PBE0-D3(BJ)": -16.8, "r²SCAN-D4": -14.5, "ωB97M(2)": -18.5, "CCSD(T)": -18.3}, "300 °C": {"ωB97M-V": -11.8, "PBE0-D3(BJ)": -10.6, "r²SCAN-D4": -8.5, "ωB97M(2)": -12.4, "CCSD(T)": -11.9}, "400 °C": {"ωB97M-V": -7.2, "PBE0-D3(BJ)": -6.1, "r²SCAN-D4": -4.4, "ωB97M(2)": -7.7, "CCSD(T)": -7.3}}, "spread_across_methods_in_powers_of_ten": {"100 °C": 3.6, "200 °C": 4.0, "300 °C": 3.8, "400 °C": 3.3}, "°C_at_which_the_ceiling_on_the_forward_rate_reaches_0.01_per_s": {"ωB97M-V": 565, "PBE0-D3(BJ)": 535, "r²SCAN-D4": 480, "ωB97M(2)": 580, "CCSD(T)": 565}, "°C_at_which_CH3CH(CH3)NH2 → CH3CHNH2 + CH3_alone_would_split_1%_of_10_Pa_of_its_reactant_at_equilibrium": {"ωB97M-V": 750, "PBE0-D3(BJ)": 710, "r²SCAN-D4": 640, "ωB97M(2)": 770, "CCSD(T)": 755}}, "species": [{"species": "CH3CH(CH3)NH2", "spin_in_ωB97M-V": "singlet", "in_PBE0-D3(BJ)": {"bond_lengths_Å": {"C–H": [1.09, 1.1], "C–C": [1.52], "C–N": [1.46], "N–H": [1.01]}, "dipole_moment_D": 1.26, "highest_filled_level_eV": -6.86, "orbital_gap_eV": 6.64, "zero_point_energy_kJ_per_mol": 317.6, "entropy_at_298_K_J_per_mol_K": 299, "atoms_Å": "C 0.000 0.000 0.000; H 0.082 -1.004 0.422; H 0.280 0.726 0.765; H 0.720 0.082 -0.818; C -1.415 0.246 -0.488; H -1.463 1.276 -0.879; C -2.418 0.131 0.644; H -3.437 0.308 0.288; H -2.381 -0.870 1.078; H -2.207 0.861 1.428; N -1.741 -0.742 -1.510; H -1.102 -0.675 -2.292; H -2.673 -0.589 -1.873"}}, {"species": "CH3", "spin_in_ωB97M-V": "doublet", "in_PBE0-D3(BJ)": {"bond_lengths_Å": {"C–H": [1.08]}, "atoms_Å": "C 0.000 0.000 0.000; H 0.208 0.568 0.894; H -0.318 -1.029 0.076; H 0.110 0.460 -0.970"}}, {"species": "CH3CHNH2", "spin_in_ωB97M-V": "doublet", "in_PBE0-D3(BJ)": {"bond_lengths_Å": {"C–H": [1.08, 1.09, 1.1], "C–C": [1.48], "C–N": [1.39], "N–H": [1.01]}, "atoms_Å": "C 0.000 0.000 0.000; H 0.922 0.544 -0.258; H 0.290 -0.796 0.696; H -0.364 -0.478 -0.910; C -1.038 0.879 0.585; H -1.675 1.463 -0.068; N -0.764 1.469 1.815; H -1.540 1.949 2.242; H -0.305 0.863 2.480"}}, {"species": "CH3CHCH3", "spin_in_ωB97M-V": "doublet", "in_PBE0-D3(BJ)": {"bond_lengths_Å": {"C–H": [1.08, 1.09, 1.1], "C–C": [1.48]}, "atoms_Å": "C 0.000 0.000 0.000; H 0.983 -0.207 -0.439; H -0.276 -0.847 0.629; H 0.144 0.864 0.668; C -1.012 0.274 -1.046; H -2.031 -0.060 -0.892; C -0.725 1.225 -2.144; H -0.681 2.265 -1.784; H -1.482 1.189 -2.928; H 0.250 1.025 -2.601"}}, {"species": "NH2", "spin_in_ωB97M-V": "doublet", "in_PBE0-D3(BJ)": {"bond_lengths_Å": {"N–H": [1.03]}, "atoms_Å": "N 0.000 0.000 0.000; H 0.646 0.150 -0.782; H -0.129 -1.017 0.002"}}, {"species": "CH3CHCH2", "spin_in_ωB97M-V": "singlet", "in_PBE0-D3(BJ)": {"bond_lengths_Å": {"C–H": [1.08, 1.09], "C–C": [1.32, 1.49]}, "atoms_Å": "C 0.000 0.000 0.000; H 0.525 0.502 0.806; H -0.525 0.626 -0.711; C 0.003 -1.321 -0.107; H -0.538 -1.779 -0.932; C 0.697 -2.253 0.824; H 1.432 -2.864 0.292; H 1.212 -1.713 1.619; H -0.012 -2.948 1.284"}}, {"species": "NH3", "spin_in_ωB97M-V": "singlet", "in_PBE0-D3(BJ)": {"bond_lengths_Å": {"N–H": [1.01]}, "atoms_Å": "N 0.000 0.000 0.000; H 0.596 0.216 -0.789; H -0.093 -1.007 0.032; H -0.916 0.374 -0.212"}}], "relaxed_again_in_plane_waves": {"method": "From the same search, relaxed in rev-vdW-DF2 with the spin held, and with vibrations by finite differences. Its entropy is harmonic, at 1 bar, with softer modes raised to 50 cm⁻¹.", "species": [{"species": "CH3CH(CH3)NH2", "in_rev-vdW-DF2": {"spin": "singlet", "entropy_at_298_K_J_per_mol_K": 301, "wavenumbers_cm⁻¹_(imaginary_as_negative)": "212 260 279 357 398 463 794 813 903 936 967 1008 1120 1166 1227 1320 1342 1362 1366 1436 1438 1445 1458 1601 2823 2937 2941 3002 3004 3014 3020 3375 3456"}}]}, "run_times": ["search over shapes, conformers and spins, with the learned potential OrbMol-v2, 7 runs (3 to 13 atoms): 10 to 31 s each on 4 vCPUs (AMD EPYC, Intel Xeon).", "rev-vdW-DF2 relaxations and vibrations in plane waves, in the DFT code (13 atoms): 723 s on 8 vCPUs (AMD EPYC).", "single points in four functionals in plane waves, in the DFT code, 9 runs (3 to 13 atoms): 43 to 137 s each on 8 vCPUs (AMD EPYC).", "PBE0-D3(BJ) relaxations and vibrations, in the DFT code, 7 runs (3 to 13 atoms): 8 to 48 s each on 4 vCPUs (AMD EPYC).", "single points in four functionals, with PBE0's charges and bond orders, in the DFT code, 8 runs (3 to 13 atoms): 8 to 59 s each on 4 vCPUs (AMD EPYC).", "survey of the ways to fall apart, with the learned potential OrbMol-v2 (13 atoms): 36 s on 4 vCPUs (AMD EPYC).", "CCSD(T) in a triple-zeta basis, and MP2 in a quadruple-zeta one, in the DFT code, 5 runs (9 to 13 atoms): 7 to 40 s each on 8 vCPUs (AMD EPYC).", "CCSD(T) in a triple-zeta basis, and MP2 in a quadruple-zeta one, in the DFT code, 3 runs (3 to 4 atoms): 4 to 5 s each on 4 vCPUs (AMD EPYC).", "search for a saddle point, with the learned potential OrbMol-v2, 2 runs (13 atoms): 120 to 128 s each on 4 vCPUs (Intel Xeon).", "PBE0-D3(BJ) saddle search and vibrations, in the DFT code (13 atoms): 37 s on 4 vCPUs (AMD EPYC)."]}